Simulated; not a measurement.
{"formula": "Fe3Ni8", "space_group": "C2/m", "property": "magnetic moments under pressure", "method": {"name": "r²SCAN, from cells of slightly less and more volume with the shape and atoms relaxed, at 0 K", "program": "dft", "known_error": "In our tests of r²SCAN on three strongly magnetic metals, the net moment's fall with pressure was within 12% of the measured one in two of them, but three times too small in YFe₂, and in 29 crystals whose d ln m/d ln V was 1 or more, another meta-GGA found no magnetic order in half, and typically differed by a factor of two in the rest."}, "notes": ["The remaining notes are on the crystal's structure and ground state.", "r²SCAN puts the magnetic metals Cr, Fe and Co too low in energy beside many of their compounds, so one that has been made can seem unstable, most of all where that element is among its competing phases.", "r²SCAN can give a metal moments that are too large, or that the real one lacks, and can choose the wrong order."], "values": {"log_moment_slope_with_log_volume": 0.58, "hydrostatic_bulk_modulus_GPa": 206}, "structure": {"cell": {"a": 7.883, "b": 3.489, "c": 9.021, "beta": 105.44}, "sites": [["Fe", "2a", 0, 0, 0], ["Fe", "4i", 0.0934, 0, 0.6394], ["Ni", "4i", 0.1828, 0, 0.2709], ["Ni", "4i", 0.273, 0, 0.9098], ["Ni", "4i", 0.3654, 0, 0.5484], ["Ni", "4i", 0.4553, 0, 0.1827]], "relaxed_in": "r²SCAN", "starting_structure": "a calculated one from the Alexandria database"}, "ground_state": {"method": "r²SCAN", "program": "dft", "energy_above_hull_meV_per_atom": 33, "magnetic_order": "ferromagnetic"}, "notes_on_the_results": {"notes": ["With 2% less and more volume (steps of 0.02 in ln V), and the shape and atoms relaxed, in the same magnetic order, the pressure changes by +4.31 and −3.94 GPa, which is a bulk modulus of 206 GPa. Each 1% of volume changes a by 0.34%, b by 0.31% and c by 0.36%, and the angles too.", "The integral of the spin density's size, which is 1.53 μB per atom, changes by −1.21% when squeezed and by +1.12% when stretched, so d ln m/d ln V is 0.58. The net moment changes by −0.150 and +0.133 μB per formula unit."]}, "run_times": {"this_property": ["r²SCAN relaxation in a fixed cell, 9 runs (11 atoms, 800 k-points, spin-polarised): from 45 s (1 step) to 78 s (3 steps) on 16 vCPUs (AMD EPYC), summing to 8.3 min."]}}